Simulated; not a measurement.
{"formula": "Cr2ZrSbO8", "space_group": "Cmmm", "property": "magnetic ordering temperature, exchange couplings and magnons", "method": {"name": "r²SCAN linear response, with a classical Monte Carlo", "program": "The DFT code and UppASD 6.0.2"}, "notes": ["The spins are turned slightly, with all the electrons free to relax, and the energy is mapped on E = −Σ J e·e over pairs of unit vectors, so a positive J favours parallel spins.", "The response leaves out the U with which the crystal was relaxed.", "The Curie–Weiss temperature is much rougher than an ordering temperature, and can have the wrong sign where couplings compete.", "A coupling's neighbours are the number of such pairs that an atom of its first site has, on average.", "The values leave out spin–orbit coupling.", "The remaining notes are on the crystal's structure and ground state.", "r²SCAN+U can choose the wrong magnetic order, or give one to a crystal that really has none."], "caution": "Some of these results are doubtful; see the notes after them.", "values": {"curie_temperature_K": 241, "mean_field_temperature_K": 383, "curie_weiss_temperature_K": 383, "model_keeps_the_order": true, "magnon_bandwidth_meV": 139, "spin_wave_stiffness_meV_Å2": 193, "exchange_stiffness_pJ_per_m": 2.9, "mean_spins_with_what_they_induce_μB": {"Cr": 2.5}, "chief_couplings": [{"pair": "Cr–Cr", "distance_Å": 3.11, "neighbours": 1, "J_meV": 46.8}, {"pair": "Cr–Cr", "distance_Å": 3.11, "neighbours": 1, "J_meV": 17.2}, {"pair": "Cr–Cr", "distance_Å": 4.61, "neighbours": 4, "J_meV": 3.2}, {"pair": "Cr–Cr", "distance_Å": 5.56, "neighbours": 4, "J_meV": 3.5}, {"pair": "Cr–Cr", "distance_Å": 5.56, "neighbours": 4, "J_meV": 1.8}, {"pair": "Cr–Cr", "distance_Å": 6.22, "neighbours": 2, "J_meV": -0.9}]}, "structure": {"cell": {"a": 6.519, "b": 6.518, "c": 6.215}, "sites": [["Cr", "4k", 0, 0, 0.25], ["Zr", "2b", 0.5, 0, 0], ["Sb", "2c", 0.5, 0, 0.5], ["O", "4g", 0.1821, 0, 0], ["O", "4h", 0.1932, 0, 0.5], ["O", "8n", 0, 0.2993, 0.2608]], "relaxed_in": "r²SCAN+U (U = 1 eV on Cr)", "starting_structure": "a calculated one from the Alexandria database"}, "ground_state": {"method": "r²SCAN+U", "program": "dft", "energy_above_hull_meV_per_atom": 90, "magnetic_order": "ferromagnetic"}, "notes_on_the_results": {"notes": ["An oxide or a halide without a gap is often a false metal, whose couplings can be far from the real crystal's.", "In this calculation it is a metal.", "All of one atom's couplings add up to: Cr +99.1 meV. The model fades them out between 12 and 24 Å, and each sum is of the faded ones, though the chief couplings are given whole.", "In the model this order is stable against every small turn, so no spiral, canting or other order lies lower.", "The magnons are from linear spin-wave theory without anisotropy. Their stiffness is the geometric mean of three principal values that run from 170 to 240 meV Å². The higher magnons would be broadened by the electrons' spin flips.", "The response is on a k-mesh of 864 points, with a smearing of 0.1 eV.", "A metal's distant couplings converge slowly. In our test on 142 metals of up to 16 atoms, by the force theorem, a k-mesh 1.5 times as fine, with the couplings faded out by 36 Å, changed the mean-field temperature by a median 1%. It changed those stiffnesses and magnon speeds that we would give as values by a median 3%, and one in ten by over 14%, and it reversed the order's stability against small turns in 9 of the metals.", "The remaining notes are on the crystal's structure and ground state.", "The ground state's Fermi level lies about 0.6 eV below a gap of about 1.3 eV, with 1 hole between them for every 12 atoms.", "The crystal comes out as a metal with its U, which suits insulators: a U favours moments, and an order of charges or orbitals that would open a gap can be missed."]}, "run_times": {"this_property": ["r²SCAN single point (12 atoms, 96 k-points, spin-polarised, light settings): 16 s on 4 vCPUs (AMD EPYC).", "r²SCAN single point with exchange couplings (12 atoms, 864 k-points, spin-polarised): 8.2 min on 4 vCPUs (Intel Xeon).", "UppASD, classical Heisenberg Monte Carlo temperature scan with the model's ground state and spin waves (2 spins and 878 couplings per cell, supercells of some thousands of spins): 4.3 min on 2 vCPUs (AMD EPYC).", "Together these used 42 vCPU-minutes."]}}